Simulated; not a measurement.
{"formula": "Zn3InGaO6", "space_group": "R3m", "property": "point defect", "of": {"defect": "Zn vacancy", "site": ["Zn", "3a", 0, 0, 0.1243]}, "method": {"name": "DD-RSH-CAM supercell at one k-point, with the atoms held where r²SCAN left them after a search in PBEsol, and corrected for its size", "program": "VASP 6.6.1, with our DFT code for the band gap and the permittivities, and pydefect 0.10.1 for the correction"}, "notes": ["At a charge of 0 or above, the vacancy's holes can bond the anions around it in many ways. So further starting structures brought those anions together, or moved one towards the empty site. The most promising new structures, if any, were also relaxed in r²SCAN, and count where it finds them clearly lower. A still lower one isn't ruled out.", "Each charge's spin was chosen at a k-point that splits degenerate levels, and in PBEsol unless another came close there, so a higher one may be the true one. Only the nearest neighbours are listed, so longer bonds may be left out.", "In our tests on nine oxides of Zn, Cd or main-group metals, DD-RSH-CAM's gap was always wider than the measured one, by 0.7 eV on average. So this gap may be too wide, and levels may lie nearer one edge or both than is given.", "The remaining notes are on the crystal's structure and ground state.", "The gap of an oxide of Zn, Cd, In or tetravalent Sn in r²SCAN is often half the real one."], "caution": "Some of these results are doubtful; see the notes after them.", "values": {"host_band_gap_eV": 4.21, "stable_charges": [4, 3, 2, 1, -1, -2], "transition_levels": [{"charges": "+4/+3", "above_valence_band_eV": 0.98, "below_conduction_band_eV": 3.23}, {"charges": "+3/+2", "above_valence_band_eV": 1.32, "below_conduction_band_eV": 2.88}, {"charges": "+2/+1", "above_valence_band_eV": 1.57, "below_conduction_band_eV": 2.64}, {"charges": "+1/-1", "above_valence_band_eV": 1.99, "below_conduction_band_eV": 2.22}, {"charges": "-1/-2", "above_valence_band_eV": 2.71, "below_conduction_band_eV": 1.49}]}, "structure": {"cell": {"a": 3.288, "c": 41.393}, "sites": [["Zn", "3a", 0, 0, 0], ["Zn", "3a", 0, 0, 0.1243], ["Zn", "3a", 0, 0, 0.5197], ["In", "3a", 0, 0, 0.2599], ["Ga", "3a", 0, 0, 0.3955], ["O", "3a", 0, 0, 0.0624], ["O", "3a", 0, 0, 0.1719], ["O", "3a", 0, 0, 0.3481], ["O", "3a", 0, 0, 0.4431], ["O", "3a", 0, 0, 0.5671], ["O", "3a", 0, 0, 0.9528]], "relaxed_in": "r²SCAN", "starting_structure": "a calculated one from the Materials Project"}, "ground_state": {"method": "r²SCAN", "program": "our DFT code", "energy_above_hull_meV_per_atom": 14, "magnetic_order": "none"}, "notes_on_the_results": {"notes": ["Charges from +4 to −2 were calculated, in a supercell of 99 atoms whose images lie 9.9 Å apart. There, at one mean-value k-point, away from Γ, VASP relaxed 35 defect structures with PBEsol, and then, with r²SCAN, the best at each charge that the defect held. A relaxation stops, often at its first step in the second functional, once it is predicted to gain under 4 meV more in the first or 8 meV in the second, and that gain is counted. One that runs out of steps may have up to 50 meV left. The size correction (after Kumagai and Oba) uses a static permittivity of 9.6 to 11.5 by axis. Of three sites it is on the one that is lowest at a charge of −2, by 0.10 and 0.50 eV in PBEsol. Its other charges were started only there, and on another site its levels may differ.", "VASP then ran DD-RSH-CAM on eight of the defect's structures and on the perfect cell, with the atoms held. Those are the states that were stable in r²SCAN or might become so, and the hybrid hasn't tested any other charge. The valence-band top is the perfect cell's highest level, moved by r²SCAN's step from its k-point to the true top, and the gap of 4.2 eV is DD-RSH-CAM's by our DFT code. DD-RSH-CAM's share of exact exchange falls from 100% at short range to 24% at long range, which is the inverse of the crystal's electronic permittivity, and is half way between at 0.3 Å.", "As the Fermi level rises through the gap, the defect's charge goes from +4 to +3, then +2, then +1, then −1, then −2. (+4/+3) lies 0.98 eV above the valence-band top and 3.23 eV below the conduction-band bottom. (+3/+2) lies 1.32 eV above the valence-band top and 2.88 eV below the conduction-band bottom. (+2/+1) lies 1.57 eV above the valence-band top and 2.64 eV below the conduction-band bottom. (+1/−1) lies 1.99 eV above the valence-band top and 2.22 eV below the conduction-band bottom. It takes more than one electron at once (negative U), and there the charge 0 lies 0.61 eV higher. (−1/−2) lies 2.71 eV above the valence-band top and 1.49 eV below the conduction-band bottom.", "Counting from the valence-band top, the study from r²SCAN's energies, in HSE06's gap of 2.8 eV, has (+3/0) at 0.61 eV; (0/−1) at 1.11 eV; (−1/−2) at 1.52 eV. That puts (+3/0) 2.19 eV, (0/−1) 1.68 eV and (−1/−2) 1.27 eV below HSE06's conduction-band bottom.", "At a charge of −2, its 4 nearest O (at first 1.99 Å away) move about 0.2 Å outwards. At a charge of −1, with one unpaired electron and 89% of the atoms' spin on one O, its 4 nearest O (at first 1.99 Å away) move about 0.15 Å outwards. At a charge of +1, with one unpaired electron and 77% of the atoms' spin on one O, one O atom nearby moves 1.8 Å, into the empty site, and then has 1 O at 1.39 Å. At a charge of +2, with two unpaired electrons and 81% of the atoms' spin on two O, one O atom nearby moves 2.1 Å, into the empty site, and then has 1 O at 1.32 Å. At a charge of +3, with one unpaired electron and 67% of the atoms' spin on one O, one O atom nearby moves 2.2 Å, into the empty site, and then has 2 O at 1.39 to 1.48 Å.", "At a charge of +4, DD-RSH-CAM leaves a force of 2.1 eV/Å, net of any in the perfect cell, on an atom, so that state might gain up to some tenths of an eV by relaxing."], "on_the_method": {"known_error": "This sort of defect wasn't checked systematically, but donors' levels deeper than 0.1 eV were 0.4 eV from measured ones on average, and anion vacancies' 0.2 eV."}}, "run_times": {"this_property": ["Our DFT code, r²SCAN DFPT permittivity and Born charges with their ground state (11 atoms, 128 k-points, further k-points of its own for the field's response): 85 s on 4 vCPUs (AMD EPYC 9R45).", "Our DFT code, RPA@r²SCAN dielectric matrix at one q-point with its ground state (11 atoms, 16 k-points, 1,160 empty bands, 150 eV screening cutoff): 30 s on 16 vCPUs (AMD EPYC).", "Our DFT code, DD-RSH-CAM single point (11 atoms, 100 k-points): 48 s on 16 vCPUs (AMD EPYC).", "Our DFT code, DD-RSH-CAM's screened stand-in single point with band energies (11 atoms, 100 k-points, bands at 1 k-point): 71 s on 16 vCPUs (AMD EPYC).", "Our DFT code, r²SCAN single point (11 atoms, 100 k-points): 7 s on 4 vCPUs (Intel Xeon Platinum 8488C).", "Our DFT code, HSE06 single point with band energies (11 atoms, 100 k-points, bands at 1 k-point): 48 s on 16 vCPUs (AMD EPYC).", "Our DFT code, r²SCAN single point with band energies (11 atoms, 169 k-points, bands at 4 k-points): 10 s on 4 vCPUs (AMD EPYC).", "Our DFT code, r²SCAN DFPT Γ-point phonons, permittivity and Born charges with their ground state (11 atoms, 128 k-points, further k-points of its own for the field's response): 62 s on 16 vCPUs (AMD EPYC).", "pydefect, finite-size charge corrections, 49 runs: 2 to 6 s each on 4 vCPUs, summing to 2.0 min.", "Its runs, timed or not, include those on the perfect crystal, and the semilocal search for the defect's structures."]}}